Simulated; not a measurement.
{"formula": "HfTi3Ni2", "space_group": "Cmcm", "property": "electric field gradients and quadrupole couplings", "method": {"name": "r²SCAN", "program": "our DFT code", "known_error": "In our tests on 74 crystals, none a known magnet or with a U, 83 quadrupole couplings lay typically 10% from the measured ones, but small ones can be far off, and in four salts with nearly degenerate d orbitals Fe's Mössbauer splittings were mostly 1.6 to 3 times too large."}, "notes": ["The gradients are for atoms at rest. Vzz is the tensor's principal value of largest size. A coupling is the size of eQVzz/h, for the isotope's tabulated quadrupole moment Q (Stone, IAEA, INDC(NDS)-0833, 2021). A site's number counts its element's sites in the structure's order.", "Spin–orbit coupling is left out, which can move the gradients at and beside Hf. In our tests it moved some heavy elements' by next to nothing, and Bi's in Bi₂Se₃ by over half.", "The gradient at Ni is less sure than the known error says. In our repeats of gradients over 0.3 × 10²¹ V/m² that passed our other checks, our DFT code's and VASP's sizes differed by over a quarter at 17 of 48 sites of Ni and 12 of 44 of Ir, against 4% of all others.", "The gradients are those of the magnetic state, whose order, uneven filling of the orbitals or slight distortion can give a site a gradient or an asymmetry that the structure's symmetry forbids. Where it makes a site's atoms differ, the largest is given. An NQR line leaves out the hyperfine field of that order, which would split it."], "caution": "Some of these results are doubtful; see the notes after them.", "values": {"sites": {"Hf": {"Vzz_1e21_V_per_m2": 25.3, "asymmetry": 0.96, "isotope": "177Hf", "quadrupole_coupling_size_MHz": 2062, "highest_NQR_line_MHz": 398}, "Ti1": {"Vzz_1e21_V_per_m2": -4.38, "asymmetry": 0.86, "Vzz_axis": "along a", "isotope": "49Ti", "quadrupole_coupling_size_MHz": 26.1, "highest_NQR_line_MHz": 5.16}, "Ti2": {"Vzz_1e21_V_per_m2": -1.25, "asymmetry": 0.17, "Vzz_axis": "along b", "isotope": "49Ti", "quadrupole_coupling_size_MHz": 7.45, "highest_NQR_line_MHz": 1.59}, "Ni": {"Vzz_1e21_V_per_m2": 3.1, "asymmetry": 0.76, "isotope": "61Ni", "quadrupole_coupling_size_MHz": 12.2, "highest_NQR_line_MHz": 6.64}}}, "structure": {"cell": {"a": 9.079, "b": 8.226, "c": 4.982}, "sites": [["Hf", "4c", 0, 0.0937, 0.25], ["Ti", "4c", 0, 0.4298, 0.25], ["Ti", "8g", 0.1551, 0.7539, 0.25], ["Ni", "8e", 0.2566, 0, 0]], "relaxed_in": "r²SCAN", "starting_structure": "a calculated one from the Alexandria database"}, "ground_state": {"method": "r²SCAN", "program": "our DFT code", "energy_above_hull_meV_per_atom": 35, "magnetic_order": "ferrimagnetic"}, "notes_on_the_results": {"notes": ["At Hf and Ni, a coarser mesh of k-points may change the gradient by up to a quarter, or by 0.04 × 10²¹ V/m² where it is small.", "Where the asymmetry is near 1, Vzz's sign and axis say little.", "The remaining notes are on the crystal's structure and ground state.", "DFT often gives a metal weak moments that the real one lacks, so this one's may not be real."]}, "run_times": {"this_property": ["Our DFT code, r²SCAN single point with electric field gradients, 2 runs (12 atoms, spin-polarised): 73 s (500 k-points) and 2.0 min (1,024 k-points) on 16 vCPUs (Intel Xeon)."]}}